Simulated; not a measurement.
{"formula": "Cs5AsSe4Cl2", "space_group": "Amm2", "property": "band gap", "method": {"name": "HSE06, without phonons or spin–orbit coupling, but for the values that name the coupling", "program": "dft", "known_error": "In our tests on 150 semiconductors to which it gave 1 to 4 eV, HSE06 missed the measured gap by 0.3 eV on average, and was up to about 1 eV too narrow in ionic ones."}, "notes": ["Coordinates of k are in the reciprocal axes of the conventional cell."], "values": {"band_gap_eV": 2.46, "gap_type": "direct", "valence_top_at": "zone-boundary point k = (0, 1, 0)", "conduction_bottom_at": "zone-boundary point k = (0, 1, 0)", "least_direct_gap_eV": 2.46, "band_gap_with_spin_orbit_eV": 2.44}, "structure": {"cell": {"a": 10.573, "b": 11.258, "c": 8.307}, "sites": [["Cs", "2a", 0, 0, 0], ["Cs", "8f", 0.2534, 0.1864, 0.4963], ["As", "2b", 0.5, 0, 0.0292], ["Se", "4c", 0.3198, 0, 0.8672], ["Se", "4e", 0.5, 0.1656, 0.1941], ["Cl", "4d", 0, 0.247, 0.2472]], "relaxed_in": "r²SCAN+rVV10", "starting_structure": "a calculated one from the Alexandria database"}, "ground_state": {"method": "r²SCAN+rVV10", "program": "dft", "energy_above_hull_meV_per_atom": 81, "band_gap_eV": 1.74, "magnetic_order": "none"}, "notes_on_the_results": {"notes": ["The gap with spin–orbit coupling is HSE06's, less the 0.02 eV that the coupling takes from the gap in r²SCAN on this structure."]}, "run_times": {"this_property": ["HSE06 single point with band energies (12 atoms, 24 k-points, bands at 2 k-points): 41 s on 16 vCPUs (Intel Xeon).", "r²SCAN single point, 2 runs (12 atoms): 16 s (24 k-points) and 44 s (96 k-points) on 4 vCPUs (Intel Xeon).", "r²SCAN single point with band energies (12 atoms, 24 k-points, bands at 43 k-points): 23 s on 16 vCPUs (Intel Xeon).", "r²SCAN single point with band energies (12 atoms, 24 k-points, bands at 15 k-points): 33 s on 4 vCPUs (Intel Xeon).", "r²SCAN+SOC single point with band energies (12 atoms, 24 k-points, with a search for the band edges over many further k-points): 74 s on 16 vCPUs (Intel Xeon).", "Together these used 43 vCPU-minutes.", "Of these, the runs added for a study of the band edges with spin–orbit coupling (methods run: r²SCAN, r²SCAN+SOC) used 32 vCPU-minutes.", "A calculation may also rest on runs that weren't added for it."]}}